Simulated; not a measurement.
{"material": "amorphous SiO₂/largely crystalline HfO₂ with an oxide layer of 75% Ta and 25% Pm", "family": "dipole layers between amorphous silica and largely crystalline hafnia", "design": {"dopant": "Pm", "codopant": "Ta", "share": 75}, "added_cations_1e14_per_cm2": {"Pm": 1.81, "Ta": 5.44}, "method": "Learned potentials made this structure. NEP89 quenched the two films, and PET-MAD relaxed them, and then, with every mass set to 25 u, melted the middle of the stack at 5000 K, held it at 3200 K for 4.5 ps, cooled it to 1400 K in 9 ps and then to 100 K, and relaxed it. r²SCAN in our DFT code at 500 eV (PAW, Γ point, dipole correction) then relaxed it for up to 12 steps, towards 0.12 eV/Å. Atoms tagged 0 stayed where the potentials put them, and those tagged 2 moved as one body. The undoped stacks' and crystalline oxides' values were calculated beforehand in our DFT code, with the same PAW files. A threshold shift is the vacuum step of a blank, which is the same stack with a layer of HfO₂, less this stack's. The learned potential is poor for open 4f shells, so it melted La in place of Pm, and only the DFT relaxation tells the two apart. There Pm is trivalent, with its 4f electrons held in the core, so their levels are left out of the gap.", "check_against_measurements": {"summary": "This method missed its check against measured shifts twice. At first, against the stack with no layer, only three of La, Al, Y, Mg and Sc had the right sign, where four were asked. The blank was brought in after that, and Ti, Ta, Sr and three lanthanides were tried, the last with Y standing in for them in the melt. Differences between layers were then 0.32 V off (root mean square), where 0.25 was allowed and predicting no change gives 0.44. Against the blank, ten of the 11 shifts were too negative, and two of the three measured as positive weren't reproduced. The most negative shift was about twice the largest reported for it, and for the four new elements with negative measured shifts, differences were no better than predicting none. So the check supports a large change's direction, and not its size. Most measured doses are unknown, and two values are inferred from abstracts. The other elements, and the gap, thickness and energy, are unchecked.", "properties": {"threshold shift": {"bar": "missed, with differences between layers 0.32 V off, where 0.25 was allowed and predicting no change gives 0.44, and two of three measured positive shifts not reproduced", "least_change_taken_as_resolved": "0.75 V"}}}, "limits": "There is no silicon channel, gate metal or fixed charge, and the layer was put at the interface by hand. The potentials have no explicit long-range electrostatics. PET-MAD's energies favour large dipoles more than r²SCAN's do, so it probably exaggerates differences between layers. The slab's free faces can set its gap. The melt's height is fixed by an assumed volume for each oxide, which the added thickness mostly repeats.", "caution": "Some of these results are doubtful; see the notes after them.", "zero_of_the_shifts": "The blank only adds HfO₂ to HfO₂, which should shift nothing, yet its vacuum step lies 0.26 ± 0.05 V from that of the stack with no layer, for an unknown cause. So the zero of these shifts is unsure by about that much, and those from the blank were mostly more negative than the measured ones. This layer's mean shift is negative from the blank and positive from the stack with no layer, so the calculation doesn't show which way it moves a threshold.", "cells": 128, "threshold_shift_V": {"mean": -0.23, "standard_error": 0.068}, "added_thickness_angstrom": {"mean": 3.132, "standard_error": 0.025}, "slab_gap_r2SCAN_plus_HSE06_opening_eV": {"mean": 4.762, "standard_error": 0.043}, "energy_per_cation_from_crystalline_oxide_eV": {"mean": -0.043, "standard_error": 0.032}, "single_cells_shifts_V": [-0.09, 0.35, -0.56, -1.24, -0.46, 1.17, -0.57, -0.71, -0.93, -0.82, -0.25, 0.26, -1.33, -1.19, 0.32, 0.29, -1.05, 0.21, 1.28, 0.85, -0.94, 0.22, -0.52, -0.73, 0.71, 0.43, -0.84, 0.18, -0.51, -1.24, 0.14, -0.32, -0.82, 0.75, 0.55, -0.98, -0.31, 0.53, 0.32, -0.01, -0.84, 0.34, -0.29, 0.31, -0.74, -0.55, -0.26, -0.5, -2.34, 0.05, 0.39, -2.01, -0.72, 0.09, 0.06, 0.13, 0.01, -1.01, 0.08, 0.71, 0.0, 0.29, -0.33, -0.08, -1.38, -0.74, 0.61, 0.08, -1.41, 0.36, 1.62, -0.26, 1.18, -0.6, 1.81, -1.06, 0.7, -1.22, -0.78, -0.71, -1.13, -0.66, -0.3, -0.44, -0.47, -0.67, -0.79, 0.9, -0.54, 0.51, 0.07, -1.5, -0.04, -0.89, -0.01, 0.68, -2.8, -0.31, -1.06, -0.14, 0.19, 0.43, -0.32, -0.56, -0.5, 0.21, -0.5, 1.91, -0.68, -0.07, -0.27, -0.25, -0.26, -0.41, 0.07, -1.45, -0.68, 0.51, -0.16, 0.75, -0.26, -0.67, 0.86, -1.06, -0.0, 0.43, 0.79, -1.04], "report": "Means over 128 cells, each ± its standard error. Learned potentials melted, quenched and relaxed them, and r²SCAN relaxed their middles further.\nThreshold shift from the blank: −0.23 ± 0.07 V. Single cells scatter by 0.77 V, with quartiles of −0.72, −0.26 and +0.29 V.\nThat is a dipole of −0.08 ± 0.02 D for each added cation, counted positive where the hafnia's side is positive.\nFrom the stack with no layer, the shift would be +0.03 ± 0.07 V. The check against measurements didn't settle which zero is better. Of its oxygens, 33% also bind Si and 46% Hf. Its depths have a standard deviation of 1.8 Å.\nTa: effective coordination number 4.9, with Ta–O bonds of 1.93 Å. Of its oxygens, 25% also bind Si and 53% Hf. Its depths have a standard deviation of 1.7 Å.\nAgainst the stack with no layer, Si–O–Si bridges change by −0.9 ± 0.2 a cell, and oxygens on just one Si by +2.0 ± 0.4. Against the blank, whose HfO₂ itself opens about two bridges, they change by +1.1 ± 0.2 and −2.1 ± 0.4.\nThickness added to the stack with no layer: +3.13 ± 0.02 Å. The melt was held 3.11 Å taller, by an assumed 42.9 Å³ for each added cation with its oxygen, so this thickness mostly repeats an input.\nGap of the whole slab: 4.76 ± 0.04 eV, against 5.09 in the blank. It is r²SCAN's mean of 3.67 eV, plus the 1.09 eV that HSE06 adds in 4 of the cells.\nIn r²SCAN the highest filled state lies 95% on O, with 31% in the two unmelted outer layers. In r²SCAN the lowest empty state lies 47% on Ta, 37% on O, 12% on Hf, with 12% in the two unmelted outer layers. A state's shares are as our DFT code divides it among the atoms, and another division would give other shares.\nEnergy to take in a cation from Pm₂O₃ (space group 206, relaxed in r²SCAN in VASP) and Ta₂O₅ (space group 15, relaxed in r²SCAN in VASP): −0.04 ± 0.03 eV. It includes what the fast quench leaves in the glass.\nThe learned potential is poor for open 4f shells, so it melted La in place of Pm, and only the DFT relaxation tells the two apart. There Pm is trivalent, with its 4f electrons held in the core, so their levels are left out of the gap.\nr²SCAN's root mean square force on the melted atoms was 0.27 eV/Å before it relaxed them. The largest force left in a cell has a median of 0.10 eV/Å, and is at most 5.22.", "notes_on_the_results": {"known_limit": "Where our DFT code holds a lanthanide's 4f shell in the core, it uses pslibrary's PAW files with an added f projector. That projector was set by agreement with VASP, so a repeat in VASP isn't wholly independent. "}, "run_times": ["melt and quench of 2 cells with the learned potential PET-MAD, 64 runs (170 atoms): 2,063 to 6,745 s each on 4 vCPUs (AMD EPYC, Intel Xeon).", "r²SCAN relaxation in our DFT code, 128 runs (170 atoms): 132 to 729 s each on 16 vCPUs (AMD EPYC, Intel Xeon).", "HSE06 single point in our DFT code, 4 runs (170 atoms): 686 to 1,830 s each on 16 vCPUs (AMD EPYC, Intel Xeon)."]}